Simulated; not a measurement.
{"material": "Si/Si₀.₅₆₂₅Ge₀.₄₀₆₂₅Sn₀.₀₃₁₂₅ on Si(001)", "family": "junctions of silicon, germanium and tin", "design": {"substrate": "Si", "face": "001", "first": "Si", "second": "Si0.5625Ge0.40625Sn0.03125"}, "junction": "Si/Si₀.₅₆₂₅Ge₀.₄₀₆₂₅Sn₀.₀₃₁₂₅ on Si(001)", "substrate": "Si", "face": "001", "method": "VASP. Each layer is strained to the substrate's lattice and relaxed in r²SCAN+rVV10. Its band edges are HSE06's, plus the shift that spin–orbit coupling gives the valence edge in r²SCAN. A superlattice of the two, relaxed in r²SCAN, lines them up. An alloy's conduction edge is the centre of its lowest unfolded valley. Its valence edge comes from the centre of its cell's three top levels, split again by the standard three-band formula, with its parents' calculated splitting under this strain and the cell's own strength of spin–orbit coupling.", "check_against_measurements": {"summary": "Against 19 measured junctions on (001), the barrier for holes missed by 0.10 eV on average, which passed narrowly. Most were measured by only one laboratory each, 17 have pure silicon as one side, and only three differ in tin, by up to 10%. The four barriers for electrons all join silicon to alloys with at most 35% germanium, so those in germanium-rich or tin alloys are unchecked, as are junctions of germanium with its tin alloys, the (110) face and the gaps.", "properties": {"barrier for holes": {"bar": "met", "least_change_taken_as_resolved": "0.2 eV"}, "barrier for electrons": {"bar": "missed, with only four measured junctions against the six needed, though those were 0.05 eV off on average", "least_change_taken_as_resolved": "0.2 eV"}}}, "limits": "The atoms are at rest and the interfaces abrupt. Each layer is taken as coherent and uniform, whether or not it could be grown so. This method's gaps are mostly too small, by up to about 0.3 eV in cubic III–V compounds, 0.5 in cubic II–VI ones and 0.9 in ZnO, so it can close a narrow gap that is really open. Against the centre of the top levels in cells of 256 atoms, in r²SCAN without spin–orbit coupling, an alloy's valence edge was mostly within 0.04 eV, but up to 0.12 too low in alloys of very unlike anions, whose highest, partly localised level lay up to 0.18 above it. The small cell also mixes the valleys, so the conduction edge can lie 0.3 eV above the cell's lowest level, and is then uncertain by about 0.1.", "definition": "A barrier is the step in energy that a carrier meets in passing from the first layer into the second, as the mean of the superlattice's two interfaces. For electrons it is the second layer's conduction edge less the first's, and for holes the first layer's valence edge less the second's.", "barriers_eV": {"HSE06": {"electrons": 0.13, "holes": -0.488}, "HSE06 with spin–orbit coupling": {"electrons": 0.13, "holes": -0.534}}, "alignment_as_calculated": "of type II, with electrons in the first layer and holes in the second, whose edges lie 0.59 eV apart, though its smaller barrier is near enough to zero for the method's error to change the type", "first_layer": {"material": "Si", "cell": "four atoms", "unstrained_a_by_Vegards_law_A": 5.432, "mean_strain_in_plane_percent": 0.0, "strain_along_growth_axis_percent": 0.0, "mean_tensile_stress_in_plane_GPa": 0.0, "mean_bond_lengths_A": {"Si–Si": 2.352}, "band_gap_eV": {"HSE06": 1.138, "HSE06 with spin–orbit coupling": 1.123}, "HSE06_valleys_above_conduction_edge_eV": {"Δ": [-0.0, -0.0, 0.0], "X": [0.15, 0.15, 0.15], "L": [1.1, 1.1, 1.1, 1.1], "Γ": [2.18]}, "r2SCAN_splitting_of_top_two_valence_bands_eV": 0.0, "structure_before_relaxing": {"cell_A": [[3.841, 0.0, 0.0], [0.0, 3.841, 0.0], [0.0, 0.0, 5.432]], "symbols": ["Si", "Si", "Si", "Si"], "positions_A": [[0.0, 0.0, 0.679], [1.92, 0.0, 2.037], [1.92, 1.92, 3.395], [0.0, 1.92, 4.753]]}, "structure_after_relaxing": {"cell_A": [[3.841, 0.0, 0.0], [0.0, 3.841, 0.0], [0.0, 0.0, 5.432]], "symbols": ["Si", "Si", "Si", "Si"], "positions_A": [[0.0, 0.0, 0.679], [1.92, 0.0, 2.037], [1.92, 1.92, 3.395], [0.0, 1.92, 4.753]]}}, "second_layer": {"material": "Si0.5625Ge0.40625Sn0.03125", "cell": "one special quasirandom structure of 32 atoms", "unstrained_a_by_Vegards_law_A": 5.555, "mean_strain_in_plane_percent": -2.21, "strain_along_growth_axis_percent": 1.43, "mean_tensile_stress_in_plane_GPa": -3.6, "mean_bond_lengths_A": {"Ge–Ge": 2.421, "Ge–Sn": 2.544, "Si–Ge": 2.379, "Si–Si": 2.34, "Si–Sn": 2.505}, "band_gap_eV": {"HSE06": 0.781, "HSE06 with spin–orbit coupling": 0.719}, "HSE06_valleys_above_conduction_edge_eV": {"Δ": [0.0, 0.0, 0.28], "X": [0.15, 0.15, 0.37], "L": [0.67, 0.66, 0.67, 0.68], "Γ": [1.92]}, "splitting_of_top_two_valence_bands_from_its_parents_under_this_strain_eV": 0.097, "small_cells_own_highest_level_above_the_valence_edge_eV": 0.019, "structure_before_relaxing": {"cell_A": [[7.682, 0.0, 0.0], [0.0, 7.682, 0.0], [0.0, 0.0, 11.346]], "symbols": ["Sn", "Si", "Si", "Si", "Ge", "Si", "Ge", "Si", "Ge", "Ge", "Si", "Si", "Ge", "Si", "Si", "Ge", "Si", "Ge", "Ge", "Si", "Si", "Si", "Ge", "Ge", "Si", "Si", "Si", "Si", "Si", "Ge", "Ge", "Ge"], "positions_A": [[0.0, 0.0, 0.709], [1.92, 0.0, 2.127], [1.92, 1.92, 3.546], [0.0, 1.92, 4.964], [0.0, 0.0, 6.382], [1.92, 0.0, 7.801], [1.92, 1.92, 9.219], [0.0, 1.92, 10.637], [0.0, 3.841, 0.709], [1.92, 3.841, 2.127], [1.92, 5.762, 3.546], [0.0, 5.762, 4.964], [0.0, 3.841, 6.382], [1.92, 3.841, 7.801], [1.92, 5.762, 9.219], [0.0, 5.762, 10.637], [3.841, 0.0, 0.709], [5.762, 0.0, 2.127], [5.762, 1.92, 3.546], [3.841, 1.92, 4.964], [3.841, 0.0, 6.382], [5.762, 0.0, 7.801], [5.762, 1.92, 9.219], [3.841, 1.92, 10.637], [3.841, 3.841, 0.709], [5.762, 3.841, 2.127], [5.762, 5.762, 3.546], [3.841, 5.762, 4.964], [3.841, 3.841, 6.382], [5.762, 3.841, 7.801], [5.762, 5.762, 9.219], [3.841, 5.762, 10.637]]}, "structure_after_relaxing": {"cell_A": [[7.682, 0.0, 0.0], [0.0, 7.682, 0.0], [0.0, 0.0, 11.268]], "symbols": ["Sn", "Si", "Si", "Si", "Ge", "Si", "Ge", "Si", "Ge", "Ge", "Si", "Si", "Ge", "Si", "Si", "Ge", "Si", "Ge", "Ge", "Si", "Si", "Si", "Ge", "Ge", "Si", "Si", "Si", "Si", "Si", "Ge", "Ge", "Ge"], "positions_A": [[0.037, 0.015, 0.719], [2.032, 0.0, 2.242], [1.948, 1.91, 3.571], [0.031, 1.916, 4.914], [0.003, -0.007, 6.324], [1.947, -0.021, 7.728], [1.931, 1.94, 9.106], [0.003, 2.004, 10.473], [-0.021, 3.825, 0.703], [1.943, 3.838, 2.152], [1.945, 5.769, 3.568], [0.004, 5.764, 4.888], [0.04, 3.848, 6.303], [1.966, 3.866, 7.709], [1.956, 5.747, 9.084], [0.032, 5.681, 10.442], [3.805, -0.008, 0.755], [5.654, -0.03, 2.209], [5.736, 1.963, 3.574], [3.81, 1.93, 4.979], [3.836, -0.004, 6.326], [5.734, 0.006, 7.703], [5.751, 1.908, 9.128], [3.836, 1.917, 10.623], [3.855, 3.85, 0.739], [5.737, 3.867, 2.125], [5.739, 5.719, 3.57], [3.838, 5.748, 4.956], [3.806, 3.842, 6.303], [5.719, 3.838, 7.68], [5.723, 5.779, 9.105], [3.804, 5.766, 10.593]]}}, "superlattice_before_relaxing": {"cell_A": [[7.682, 0.0, 0.0], [0.0, 7.682, 0.0], [0.0, 0.0, 33.199]], "symbols": ["Si", "Si", "Si", "Si", "Si", "Si", "Si", "Si", "Si", "Si", "Si", "Si", "Si", "Si", "Si", "Si", "Si", "Si", "Si", "Si", "Si", "Si", "Si", "Si", "Si", "Si", "Si", "Si", "Si", "Si", "Si", "Si", "Si", "Si", "Si", "Si", "Si", "Si", "Si", "Si", "Si", "Si", "Si", "Si", "Si", "Si", "Si", "Si", "Sn", "Si", "Si", "Si", "Ge", "Si", "Ge", "Si", "Ge", "Ge", "Si", "Si", "Ge", "Si", "Si", "Ge", "Si", "Ge", "Ge", "Si", "Si", "Si", "Ge", "Ge", "Si", "Si", "Si", "Si", "Si", "Ge", "Ge", "Ge", "Sn", "Si", "Si", "Si", "Ge", "Ge", "Si", "Si", "Si", "Ge", "Ge", "Si", "Si", "Si", "Si", "Si"], "positions_A": [[0.0, 0.0, 0.679], [1.92, 0.0, 2.037], [1.92, 1.92, 3.395], [0.0, 1.92, 4.753], [0.0, 0.0, 6.111], [1.92, 0.0, 7.469], [1.92, 1.92, 8.827], [0.0, 1.92, 10.185], [0.0, 0.0, 11.543], [1.92, 0.0, 12.901], [1.92, 1.92, 14.259], [0.0, 1.92, 15.617], [0.0, 3.841, 0.679], [1.92, 3.841, 2.037], [1.92, 5.762, 3.395], [0.0, 5.762, 4.753], [0.0, 3.841, 6.111], [1.92, 3.841, 7.469], [1.92, 5.762, 8.827], [0.0, 5.762, 10.185], [0.0, 3.841, 11.543], [1.92, 3.841, 12.901], [1.92, 5.762, 14.259], [0.0, 5.762, 15.617], [3.841, 0.0, 0.679], [5.762, 0.0, 2.037], [5.762, 1.92, 3.395], [3.841, 1.92, 4.753], [3.841, 0.0, 6.111], [5.762, 0.0, 7.469], [5.762, 1.92, 8.827], [3.841, 1.92, 10.185], [3.841, 0.0, 11.543], [5.762, 0.0, 12.901], [5.762, 1.92, 14.259], [3.841, 1.92, 15.617], [3.841, 3.841, 0.679], [5.762, 3.841, 2.037], [5.762, 5.762, 3.395], [3.841, 5.762, 4.753], [3.841, 3.841, 6.111], [5.762, 3.841, 7.469], [5.762, 5.762, 8.827], [3.841, 5.762, 10.185], [3.841, 3.841, 11.543], [5.762, 3.841, 12.901], [5.762, 5.762, 14.259], [3.841, 5.762, 15.617], [0.037, 0.015, 17.015], [2.032, 0.0, 18.538], [1.948, 1.91, 19.867], [0.031, 1.916, 21.21], [0.003, 7.675, 22.62], [1.947, 7.661, 24.024], [1.931, 1.94, 25.402], [0.003, 2.004, 26.769], [7.661, 3.825, 16.999], [1.943, 3.838, 18.448], [1.945, 5.769, 19.864], [0.004, 5.764, 21.184], [0.04, 3.848, 22.599], [1.966, 3.866, 24.005], [1.956, 5.747, 25.38], [0.032, 5.681, 26.738], [3.805, 7.674, 17.051], [5.654, 7.652, 18.505], [5.736, 1.963, 19.87], [3.81, 1.93, 21.275], [3.836, 7.678, 22.622], [5.734, 0.006, 23.999], [5.751, 1.908, 25.424], [3.836, 1.917, 26.919], [3.855, 3.85, 17.035], [5.737, 3.867, 18.421], [5.739, 5.719, 19.866], [3.838, 5.748, 21.252], [3.806, 3.842, 22.599], [5.719, 3.838, 23.976], [5.723, 5.779, 25.401], [3.804, 5.766, 26.889], [0.037, 0.015, 28.284], [2.032, 0.0, 29.807], [1.948, 1.91, 31.136], [0.031, 1.916, 32.478], [7.661, 3.825, 28.267], [1.943, 3.838, 29.717], [1.945, 5.769, 31.133], [0.004, 5.764, 32.453], [3.805, 7.674, 28.32], [5.654, 7.652, 29.774], [5.736, 1.963, 31.138], [3.81, 1.93, 32.543], [3.855, 3.85, 28.303], [5.737, 3.867, 29.689], [5.739, 5.719, 31.135], [3.838, 5.748, 32.521]]}, "superlattice_after_relaxing": {"cell_A": [[7.682, 0.0, 0.0], [0.0, 7.682, 0.0], [0.0, 0.0, 33.199]], "symbols": ["Si", "Si", "Si", "Si", "Si", "Si", "Si", "Si", "Si", "Si", "Si", "Si", "Si", "Si", "Si", "Si", "Si", "Si", "Si", "Si", "Si", "Si", "Si", "Si", "Si", "Si", "Si", "Si", "Si", "Si", "Si", "Si", "Si", "Si", "Si", "Si", "Si", "Si", "Si", "Si", "Si", "Si", "Si", "Si", "Si", "Si", "Si", "Si", "Sn", "Si", "Si", "Si", "Ge", "Si", "Ge", "Si", "Ge", "Ge", "Si", "Si", "Ge", "Si", "Si", "Ge", "Si", "Ge", "Ge", "Si", "Si", "Si", "Ge", "Ge", "Si", "Si", "Si", "Si", "Si", "Ge", "Ge", "Ge", "Sn", "Si", "Si", "Si", "Ge", "Ge", "Si", "Si", "Si", "Ge", "Ge", "Si", "Si", "Si", "Si", "Si"], "positions_A": [[-0.002, -0.007, 0.654], [1.919, -0.008, 2.019], [1.917, 1.912, 3.385], [0.001, 1.915, 4.745], [-0.001, -0.0, 6.102], [1.917, -0.001, 7.457], [1.915, 1.916, 8.816], [-0.001, 1.919, 10.186], [0.001, 0.001, 11.553], [1.926, 0.003, 12.912], [1.947, 1.947, 14.25], [-0.004, 2.016, 15.535], [0.009, 3.842, 0.663], [1.91, 3.845, 2.049], [1.916, 5.766, 3.396], [-0.001, 5.763, 4.75], [0.0, 3.838, 6.102], [1.919, 3.84, 7.462], [1.914, 5.764, 8.816], [-0.0, 5.762, 10.187], [-0.003, 3.84, 11.547], [1.953, 3.839, 12.861], [1.948, 5.736, 14.239], [0.001, 5.67, 15.524], [3.845, -0.009, 0.664], [5.765, -0.003, 2.023], [5.766, 1.916, 3.386], [3.841, 1.918, 4.741], [3.842, -0.001, 6.103], [5.766, -0.0, 7.458], [5.767, 1.915, 8.817], [3.841, 1.909, 10.16], [3.838, 0.001, 11.537], [5.753, 0.001, 12.904], [5.73, 1.936, 14.247], [3.84, 1.925, 15.666], [3.836, 3.844, 0.716], [5.775, 3.839, 2.034], [5.767, 5.762, 3.387], [3.843, 5.761, 4.745], [3.841, 3.839, 6.103], [5.763, 3.839, 7.462], [5.767, 5.765, 8.817], [3.84, 5.772, 10.161], [3.843, 3.84, 11.486], [5.727, 3.841, 12.873], [5.73, 5.748, 14.246], [3.835, 5.76, 15.658], [0.029, -0.003, 17.024], [2.042, 0.0, 18.528], [1.951, 1.908, 19.865], [0.035, 1.916, 21.214], [0.004, 7.675, 22.625], [1.947, 7.661, 24.032], [1.93, 1.94, 25.412], [0.004, 2.0, 26.78], [7.657, 3.848, 17.028], [1.952, 3.844, 18.456], [1.953, 5.776, 19.869], [0.005, 5.768, 21.184], [0.041, 3.851, 22.602], [1.964, 3.867, 24.015], [1.956, 5.748, 25.388], [0.034, 5.687, 26.748], [3.816, 7.68, 17.031], [5.647, 7.659, 18.516], [5.734, 1.965, 19.884], [3.806, 1.931, 21.284], [3.835, 7.681, 22.633], [5.734, 0.008, 24.006], [5.751, 1.906, 25.436], [3.834, 1.915, 26.933], [3.861, 3.846, 17.029], [5.729, 3.867, 18.439], [5.731, 5.724, 19.876], [3.837, 5.751, 21.267], [3.804, 3.843, 22.609], [5.719, 3.838, 23.986], [5.722, 5.782, 25.412], [3.8, 5.768, 26.902], [0.044, 0.016, 28.303], [2.033, 0.001, 29.84], [1.947, 1.921, 31.162], [0.022, 1.921, 32.503], [7.663, 3.826, 28.27], [1.939, 3.836, 29.726], [1.942, 5.757, 31.154], [0.0, 5.755, 32.485], [3.8, 7.673, 28.341], [5.655, 7.648, 29.788], [5.74, 1.967, 31.141], [3.823, 1.946, 32.555], [3.854, 3.85, 28.315], [5.741, 3.867, 29.693], [5.744, 5.712, 31.144], [3.844, 5.729, 32.526]]}, "run_times": ["r²SCAN+rVV10 relaxation of a strained layer in VASP, 2 runs (4 to 32 atoms): 43 to 1,214 s each on 16 vCPUs (AMD EPYC).", "r²SCAN and HSE06 levels of a strained layer in VASP, 2 runs (4 to 32 atoms): 32 to 2,370 s each on 16 vCPUs (AMD EPYC, Intel Xeon).", "r²SCAN levels of a strained layer, without and with spin–orbit coupling, in VASP, 2 runs (4 to 32 atoms): 29 to 472 s each on 16 vCPUs (Intel Xeon).", "r²SCAN relaxation of the superlattice in VASP (96 atoms): 941 s on 60 vCPUs (Intel Xeon)."]}